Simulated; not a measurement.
{"formula": "CeMn2GaO6", "space_group": "R3", "property": "refractive index and optical absorption", "method": {"name": "r²SCAN+U by independent particles, moved to HSE06's gap, without excitons, local fields, phonons or spin–orbit coupling", "program": "dft", "known_error": "We have no test on magnets, and in our tests on 54 other crystals with direct gaps over 1.2 eV, it missed the refractive index measured below the gap by 3% on average."}, "notes": ["Spin–orbit coupling, which is left out, splits a partly filled f shell, and may change the gap and this spectrum markedly.", "HSE06 can hold up moments and open a false gap in a compound that is really a metal, as many with one d electron or a mixed valence are.", "The onsets share the error of HSE06's gap. In our tests on 44 magnetic insulators of 3d metals, HSE06 missed the measured gap, mostly an edge of absorption, by 0.7 eV on average, and was usually too wide.", "Coordinates of k are in the reciprocal axes of the conventional cell.", "The remaining notes are on the crystal's structure and ground state.", "In our tests on oxides, the gap in r²SCAN with a U missed measured ones by 0.5 eV on average, and was about as often too wide as too narrow.", "r²SCAN+U can choose the wrong magnetic order, or give one to a crystal that really has none."], "caution": "Some of these results are doubtful; see the notes after them.", "values": {"refractive_index_at_long_wavelengths": 3.3, "electronic_permittivity": 10.9, "refractive_index_at_589_nm": 3.24, "refractive_index_at_589_nm_by_polarisation": {"across c": 2.99, "along c": 3.74}, "birefringence_at_long_wavelengths": 0.127, "birefringence_at_589_nm": 0.756, "abbe_number": null, "onset_of_direct_absorption_at_1_per_μm_eV": 0.99, "onset_above_band_gap_eV": 0.01, "onset_of_direct_absorption_at_10_per_μm_eV": 0.99, "direct_absorption_at_589_nm_per_μm": 19, "efficiency_of_an_ideal_solar_cell_0.5_μm_thick_by_direct_absorption_percent": 31.1}, "structure": {"cell": {"a": 5.251, "c": 14.271}, "sites": [["Ce", "3a", 0, 0, 0], ["Mn", "3a", 0, 0, 0.2218], ["Mn", "3a", 0, 0, 0.7389], ["Ga", "3a", 0, 0, 0.5298], ["O", "9b", 0.0035, 0.3095, 0.1404], ["O", "9b", 0.0918, 0.748, 0.2945]], "relaxed_in": "r²SCAN+U (U = 1 eV on Ce and 1.7 eV on Mn)", "starting_structure": "a calculated one from the Alexandria database"}, "ground_state": {"method": "r²SCAN+U", "program": "dft", "energy_above_hull_meV_per_atom": 153, "magnetic_order": "ferromagnetic"}, "notes_on_the_results": {"notes": ["Every transition is moved up by 0.83 eV, which makes the least direct gap 0.99 eV, as in HSE06. That is also its band gap, to within 0.02 eV.", "The transition across r²SCAN+U's least direct gap, at a point near k = (0.43, −0.39, 1.19), is weak: its Kane energy 2|p|²/m is 0.03 eV, as a mean over polarisations. No transition at that point up to 3.0 eV higher has a mean Kane energy of 1 eV. But absorption is strong just above that gap, so the transition across the least direct gap doesn't describe the edge.", "Up to 8 eV, the mean ε₂, smoothed by 0.1 eV, has peaks of 22 at 1.1 eV, 9.8 at 2.2 eV, 2.0 at 4.2 eV and 4.1 at 6.5 eV.", "Light of 589 nm lies above the direct gap, so the index there is the real part of a complex one, which we haven't tested and which can change fast with the wavelength. The mean index doesn't rise from 656 nm to 486, where it is 3.03 and 1.75, so it has no Abbe number.", "Sunlight (AM1.5G) offers 49.3 mA/cm² above the band gap of 0.98 eV, of which a film 500 nm thick on a mirror, with no reflection at its front, absorbs 48.8. With only the radiative loss of a perfect absorber with that gap, a film's efficiency would be 31.1%. That is as uncertain as the absorption near the edge.", "The shift exceeds the gap that it corrects, so the strength of the absorption near the edge is uncertain. Where that absorption is strong, the index is uncertain too, even at long wavelengths. In a magnet one shift for all transitions is crude, and those within an ion's own shell, which colour many such crystals, are missing. r²SCAN+U misplaces the f levels of Ce, so the transitions from or to them are unreliable.", "The remaining notes are on the crystal's structure and ground state.", "The Mn ions lie on a symmetry axis and, by a rough count from the net moment, may have their d level partly filled, and no run started from a Jahn–Teller distortion that alternates from ion to ion. So r²SCAN+U could have missed a gap that needs such a distortion, or an order of the orbitals or charges."]}, "run_times": {"this_property": ["HSE06 single point with band energies, 3 runs (10 atoms, 4×4×4 k-mesh, spin-polarised): from 2.8 min (bands at 7 k-points) to 3.8 min (bands at 3 k-points) on 16 vCPUs (Intel Xeon), summing to 9.6 min.", "PBEsol+U single point, 2 runs (10 atoms, 25 k-points, spin-polarised): 10 to 20 s each on 4 vCPUs (Intel Xeon).", "PBEsol+U search for the lowest filling of the orbitals (10 atoms, 25 k-points, spin-polarised, light settings): 20 s on 4 vCPUs (Intel Xeon).", "r²SCAN+U single point with independent-particle optics, 2 runs (10 atoms, 800 k-points, spin-polarised): 1.9 min (1 k-point for the optics, 34 empty bands) and 11 min (49 empty bands, k·p interpolation between the k-points) on 16 vCPUs (Intel Xeon).", "Together these used 6.1 vCPU-hours."]}}